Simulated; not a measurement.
{"formula": "Nb3Au", "space_group": "Pm-3n", "property": "relaxed structure and ground state", "method": {"name": "revPBE", "program": "dft", "in_general": "The crystal is relaxed with density functional theory in a plane-wave PAW code, using revPBE, a GGA functional, with spin. DFT starts from a learned potential's guess (PET-MAD or PET-OMat) where that lies near the starting structure, and from the starting structure too where the guess goes far. A few collinear magnetic orders are tried wherever a moment survives, and the relaxation keeps the starting symmetry unless such an order lowers it. All this is at 0 K, for perfectly ordered crystals, without zero-point energy, spin–orbit coupling, a Hubbard U or long-range dispersion forces."}, "structure": {"cell": {"a": 5.258}, "sites": [["Nb", "6c", 0.25, 0, 0.5], ["Au", "2a", 0, 0, 0]], "relaxed_in": "revPBE", "starting_structure": "a measured one from the Crystallography Open Database", "before_relaxation": {"space_group": "Pm-3n", "cell": {"a": 5.208}, "sites": [["Nb", "6c", 0.25, 0, 0.5], ["Au", "2a", 0, 0, 0]]}}, "values": {"volume_Å3_per_atom": 18.17, "density_g_per_cm3": 10.87, "formation_energy_eV_per_atom": -0.101, "band_gap_eV": 0.0, "magnetic_order": "none"}, "measured": ["Measured at an unlisted temperature: a = 5.208 Å (Flükiger et al., Physics Letters A, 1969; COD 1510254). The relaxed volume is 2.9% larger."], "notes_on_the_results": {"notes": ["Relaxed Nb₃Au: space group Pm-3n, 8 atoms in the primitive cell, 18.17 Å³ per atom, 10.87 g/cm³", "Neighbours: Nb has 10 Nb (2 at 2.63 and 8 at 3.22 Å) and 4 Au at 2.94 Å. Au has 12 Nb at 2.94 Å [icosahedron].", "Formation energy: −0.101 eV per atom, from bcc Nb (space group Im-3m) and fcc Au (space group Fm-3m).", "Magnetism: no moments. No lower state came from starting with parallel or opposed spins. The first, coarse run had moments, which died in the relaxation.", "Band gap (revPBE): none, so it is a metal. The density of states at the Fermi level, averaged over about 0.1 eV, is 1.80 per eV per atom."]}, "run_times": {"this_calculation": ["revPBE single point, 11 runs: from 4 s (8 atoms, 54 k-points, spin-polarised) to 38 s (16 atoms, 128 k-points, spin-polarised, light settings) on 4 vCPUs (Intel Xeon), summing to 2.7 min.", "revPBE relaxation, 2 runs (8 atoms, 256 k-points, spin-polarised, 5 steps): 15 to 17 s each on 4 vCPUs (Intel Xeon).", "revPBE single point with band energies (8 atoms, 500 k-points, bands at 78 k-points): 13 s on 4 vCPUs (Intel Xeon).", "Together these used 14 vCPU-minutes."]}}